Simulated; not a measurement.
{"formula": "CaAg7Al5", "space_group": "Imm2", "property": "optical response and colour of a metal", "method": {"name": "r²SCAN", "program": "dft", "known_error": "In our tests on 21 metals, its reflectance near 633 nm missed the measured one by 4 percentage points in the median, but by 19 to 28 in copper, TiN and AuAl₂, and in an earlier test by 38 in VN."}, "notes": ["The spectrum is that of independent particles, without local fields or spin–orbit coupling. The free electrons' damping isn't calculated, but taken as 0.1 eV. The transitions between bands are smeared by 0.1 eV, and their lifetimes, which would smooth peaks and dips, are left out.", "A reflectance is a flat surface's at normal incidence, and the colour is that of its mirror reflection in daylight. They and ε are means over polarisations. The film is free-standing and has that mean ε, and the sunlight is AM1.5G. The sphere is far smaller than the wavelength, and a value for a range is a mean over photon energy.", "r²SCAN puts the filled d bands of Ag too high, so any transitions from them begin too low, in a true metal by some tenths of an eV.", "The lowest plasmon is taken as the first energy at which ε₁ rises through zero with an ε₂ under 2, or under 5 if that zero is sharp. The strongest peak of energy loss can lie far higher. Over 8 eV ε₁ often grazes zero, so the plasmon can be many eV wide, and another zero could have counted. Its energy hasn't been tested against measurement."], "structure": {"cell": {"a": 5.381, "b": 9.288, "c": 9.173}, "sites": [["Ca", "2a", 0, 0, 0], ["Ag", "2a", 0, 0, 0.3355], ["Ag", "2a", 0, 0, 0.6535], ["Ag", "2b", 0, 0.5, 0.2788], ["Ag", "4d", 0, 0.2911, 0.5083], ["Ag", "4d", 0, 0.344, 0.9989], ["Al", "2b", 0, 0.5, 0.7272], ["Al", "8e", 0.249, 0.2537, 0.255]], "relaxed_in": "r²SCAN", "starting_structure": "a calculated one from the Alexandria database"}, "values": {"unscreened_plasma_energy_of_free_electrons_eV": 4.38, "least_unscreened_plasma_energy_over_polarisations_eV": 3.74, "polarisation_of_plasmon_and_onset": "along a", "lowest_plasmon_eV": 8.7, "interband_onset_eV": null, "reflectance_percent": {"450 nm": 67, "550 nm": 67, "633 nm": 67, "650 nm": 67}, "permittivity_at_633_nm": {"ε1": -12, "ε2": 23}, "interband_ε2": {"0.5 eV": 119, "0.75 eV": 63, "1 eV": 46, "1.25 eV": 39, "1.5 eV": 29, "2 eV": 22, "3 eV": 10, "5 eV": 4.4}, "plasmonic_quality_−ε1/ε2_at_633_nm": 0.54, "colour_CIELAB": {"L*": 86, "a*": -1, "b*": 0, "C*": 1}, "sunlight_absorbed_by_an_opaque_piece_percent": 30, "daylight_through_a_10_nm_film_percent": 20, "width_of_hyperbolic_range_eV": 0.0, "absorption_of_a_small_sphere_in_water_um2_per_um3": {"400 to 700 nm": 15, "700 to 1350 nm": 3.8}, "mean_interband_ε2_from_800_to_2500_nm": 53}, "ground_state": {"method": "r²SCAN", "program": "dft", "energy_above_hull_meV_per_atom": 1, "magnetic_order": "none"}, "notes_on_the_results": {"notes": ["The free electrons' plasma energy is 4.38 eV (4.8 along a, 4.6 along b and 3.7 along c). The plasmon is given for light polarised along a, where the crystal conducts best. With the transitions between bands, the lowest plasmon lies at 8.70 eV, where that polarisation's ε₁ rises through zero and ε₂, with the free electrons' part, is 1.7.", "For light polarised along a, the ε₂ of the transitions between bands is already over 1 at 0.3 eV, the lowest energy that is looked at, so no onset is given. A clear window, in which it stays under 1 just above the plasmon, is looked for only where the plasmon lies under 5 eV.", "At 633 nm, depending on the polarisation, it reflects 70% along a, 68% along b and 64% along c, a contrast of 6 points.", "The absorption of a small sphere of it in water has no strong, clear peak between 0.5 and 5 eV, but rises to 121 μm² per μm³ by 5 eV. The sphere's plasmon needs ε₁ near −3.5 and a small ε₂."]}, "run_times": {"this_property": ["r²SCAN single point with independent-particle optics (13 atoms, 256 k-points, 128-point k-mesh for the optics, 155 bands, k·p interpolation between the k-points): 2.3 min on 4 vCPUs (AMD EPYC)."]}}